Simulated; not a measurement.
{"formula": "Y4BeI5", "space_group": "C2/m", "property": "plasma frequency and Fermi velocity", "method": {"name": "r²SCAN+rVV10", "program": "The DFT code and BoltzTraP2 26.3.1", "known_error": "In our tests on 28 metals, its plasma frequencies missed the measured ones by 13% in the median and were mostly too high, most of all in the magnets Fe and FeSn, at 1.7 and 2.6 times the measured."}, "notes": ["BoltzTraP2 interpolated the bands from 533 irreducible k-points. The sums over the Fermi surface are at 300 K, without spin–orbit coupling. The plasma frequency is Drude's, unscreened. All electrons are taken to have one mean free path λ, which isn't calculated. Correlations that make electrons heavier are left out."], "values": {"plasma_frequency_eV": 1.45, "rms_fermi_velocity_1e5_m_per_s": 2.98, "resistivity_times_mean_free_path_1e-16_ohm_m2": 73.5, "lowest_plasma_frequency_eV": 0.9, "highest_plasma_frequency_eV": 2.12, "resistivity_times_mean_free_path_along_best_axis_1e-16_ohm_m2": 37.5, "resistivity_times_mean_free_path_along_worst_axis_1e-16_ohm_m2": 164}, "structure": {"cell": {"a": 18.868, "b": 4.05, "c": 8.711, "beta": 103.02}, "sites": [["Y", "4i", 0.1438, 0, 0.0752], ["Y", "4i", 0.5, 0, 0.2111], ["Be", "2a", 0, 0, 0], ["I", "2c", 0, 0, 0.5], ["I", "4i", 0.3255, 0, 0.1759], ["I", "4i", 0.3312, 0, 0.6512]], "relaxed_in": "r²SCAN+rVV10", "starting_structure": "a calculated one from the Alexandria database"}, "ground_state": {"method": "r²SCAN+rVV10", "program": "dft", "energy_above_hull_meV_per_atom": 0, "magnetic_order": "none"}, "notes_on_the_results": {"notes": ["The plasma frequency is 2.12 eV along b, 1.02 at 18° from [10−1] and 0.90 at 23° from [101], with a root mean square of 1.45. On their own k-mesh, these sums have 0.30 states per eV and atom at the Fermi level.", "The resistivity times λ is 37.5 × 10⁻¹⁶ Ω m² along b, 124 at 16° from c and 164 at 16° from the normal to the bc plane, with a harmonic mean of 73.5."]}, "run_times": {"this_property": ["r²SCAN+rVV10 single point with band energies, 5 runs (10 atoms, 160 k-points): from 8 s (bands at 205 k-points) to 26 s (bands at 533 k-points) on 16 vCPUs, summing to 79 s.", "BoltzTraP2, band interpolation and Boltzmann transport, 3 runs (10 atoms, 3 bands): from 3 s (80 irreducible k-points) to 4 s (533 irreducible k-points) on 4 vCPUs (AMD EPYC), summing to 10 s.", "Together these used 22 vCPU-minutes."]}}